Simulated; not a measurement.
{"formula": "Co3Se4", "space_group": "Fd-3m", "property": "magnetic ground state among collinear orders", "method": {"name": "r²SCAN", "program": "dft", "known_error": "On insulators without a U in our tests, it told rightly whether a magnet has a net moment or is an antiferromagnet in 124 of 135, missed measured ordered moments by 0.4 μB on average, and gave an order to 9 of 22 that really have none."}, "notes": ["The moments are spins alone, and a site's is that within a sphere whose radius is about 0.4 of its atom's shortest bond.", "A label such as Co1 counts that element's sites, in the structure's order.", "r²SCAN's large moments can open a gap in a chalcogenide or pnictide of Fe, Co or Ni that is really a metal, as FeSe is, though a real gap may also be over twice as wide."], "caution": "Some of these results are doubtful; see the notes after them.", "values": {"magnetic_order": "antiferromagnetic", "kind_of_order_is_decided_in_this_method": false, "net_moment_μB_per_formula_unit": 0.0, "site_moments_μB": {"Co1": [2.04, -2.04]}, "list_of_orders": [{"order": "the ground state's order (spins opposed in all of the Co1–Co1 pairs at 4.33 Å)", "energy_meV_per_magnetic_atom": -131}, {"order": "spins opposed in half of the Co1–Co1 pairs at 4.33 Å", "energy_meV_per_magnetic_atom": -83}, {"order": "parallel spins", "energy_meV_per_magnetic_atom": 0}, {"order": "no moments", "energy_meV_per_magnetic_atom": 707}]}, "structure": {"origin_choice": 2, "cell": {"a": 9.983}, "sites": [["Co", "8a", 0.125, 0.125, 0.125], ["Co", "16d", 0.5, 0.5, 0.5], ["Se", "32e", 0.2618, 0.2618, 0.2618]], "relaxed_in": "r²SCAN", "starting_structure": "a calculated one from the Materials Project"}, "ground_state": {"method": "r²SCAN", "program": "dft", "energy_above_hull_meV_per_atom": 0}, "notes_on_the_results": {"notes": ["By their coarse meshes of k-points, the list's energies can be several meV off.", "The magnetic order is undecided, since the states that were compared may fill their orbitals differently. The values are for the one that ends lowest. Spins are opposed in all of the Co1–Co1 pairs at 4.32 Å. The spins form alternating (100) layers, 2.5 Å apart.", "This is the lowest state found from 23 collinear starts. The list's distances and energies, per magnetic atom, are from rougher runs with fewer k-points, on the structure relaxed from parallel spins. With the two compared states relaxed and with the full k-points, this state lies 134 meV per magnetic atom below parallel spins. In the list, the states at −83, 0 and +707 are metals. The atoms that count as magnetic here are 1/3 of the Co.", "The starting structure's symmetry leaves electrons in a partly filled degenerate level, which this order's lower symmetry splits. Parallel spins weren't found with it split alike, so the difference between the two isn't a coupling of spins alone."]}}